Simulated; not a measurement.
{"formula": "Sc4Cu2In5", "space_group": "P2/m", "property": "electric field gradients and quadrupole couplings", "method": {"name": "r²SCAN", "program": "dft", "known_error": "In our tests on 74 crystals, 83 quadrupole couplings of various elements lay typically 10% from the measured ones, and within 25% four times in five, though small ones can be far off."}, "notes": ["The gradients are for atoms at rest. Vzz is the tensor's principal value of largest size. A coupling is the size of eQVzz/h, for the isotope's tabulated quadrupole moment Q (Stone, IAEA, INDC(NDS)-0833, 2021). A site's number counts its element's sites in the structure's order.", "Spin–orbit coupling is left out, which can move the gradients at and beside In. In our tests it moved some heavy elements' by next to nothing, and Bi's in Bi₂Se₃ by over half."], "structure": {"cell": {"a": 7.44, "b": 3.376, "c": 9.12, "beta": 94.37}, "sites": [["Sc", "2m", 0.2865, 0, 0.5671], ["Sc", "2m", 0.3087, 0, 0.149], ["Cu", "2n", 0.4269, 0.5, 0.3713], ["In", "1b", 0, 0.5, 0], ["In", "2n", 0.0454, 0.5, 0.3342], ["In", "2n", 0.3488, 0.5, 0.8577]], "relaxed_in": "r²SCAN", "starting_structure": "a calculated one from the Open Quantum Materials Database"}, "values": {"sites": {"Sc1": {"Vzz_1e21_V_per_m2": 1.45, "asymmetry": 0.32, "isotope": "45Sc", "quadrupole_coupling_size_MHz": 7.73, "highest_NQR_line_MHz": 1.64}, "Sc2": {"Vzz_1e21_V_per_m2": 1.68, "asymmetry": 0.22, "isotope": "45Sc", "quadrupole_coupling_size_MHz": 8.96, "highest_NQR_line_MHz": 1.91}, "Cu": {"Vzz_1e21_V_per_m2": -3.66, "asymmetry": 0.32, "Vzz_axis": "towards a neighbouring Cu", "isotope": "63Cu", "quadrupole_coupling_size_MHz": 19.5, "highest_NQR_line_MHz": 9.91}, "In1": {"Vzz_1e21_V_per_m2": -15.9, "asymmetry": 0.54, "isotope": "115In", "quadrupole_coupling_size_MHz": 297, "highest_NQR_line_MHz": 48.4}, "In2": {"Vzz_1e21_V_per_m2": -10.1, "asymmetry": 0.18, "isotope": "115In", "quadrupole_coupling_size_MHz": 189, "highest_NQR_line_MHz": 31.5}, "In3": {"Vzz_1e21_V_per_m2": -9.2, "asymmetry": 0.37, "isotope": "115In", "quadrupole_coupling_size_MHz": 172, "highest_NQR_line_MHz": 28.3}}}, "ground_state": {"method": "r²SCAN", "program": "dft", "energy_above_hull_meV_per_atom": 20, "magnetic_order": "none"}, "notes_on_the_results": {"notes": ["By Löwdin's projections, Cu's d orbitals hold 9.66 electrons, and dxy + dx²−y² − (dxz + dyz)/2 − dz² is +0.01, with z along the axis of Vzz. These counts move charge from anions to cations, so they compare only between sites with like neighbours, and to about 0.03 electron. A positive imbalance makes Vzz more positive, but uneven p orbitals, which aren't counted, often outweigh it.", "At Sc1, Sc2, In1, In2 and In3, a coarser mesh of k-points may change the gradient by up to a quarter, or by 0.04 × 10²¹ V/m² where it is small."]}, "run_times": {"this_property": ["r²SCAN single point with electric field gradients, 2 runs (11 atoms): 15 s (400 k-points) and 31 s (840 k-points) on 16 vCPUs (AMD EPYC).", "r²SCAN single point (11 atoms, 400 k-points): 23 s on 16 vCPUs (AMD EPYC).", "Together these used 18 vCPU-minutes."]}}